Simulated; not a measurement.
{"formula": "TeO2", "space_group": "P-1", "property": "relaxed structure and formation energy", "method": {"name": "r²SCAN", "program": "our DFT code", "known_error": "On layered and molecular crystals in our tests, it missed measured formation enthalpies by 0.09 eV per atom on average, and without dispersion forces made volumes 4% too large. Its competing phases and elements may have used any of our builds. Put on one zero, their energies agreed within 0.13 meV per atom in nine of ten, but about one magnetic run in fifty ended in another state."}, "notes": ["The values with spin–orbit coupling rest on a further run, with no atom moved. All the others leave it out. In our tests on six compounds, our DFT code and VASP differed by 0.01 eV per atom on average in the coupling's effect on the formation energy.", "The hull is built from a list of measured and predicted phases of these elements, in the same method. Most of those were relaxed by a learned potential and then loosely by DFT, which in a few left the potential's cell as it was.", "A label such as Te1 counts that element's sites, in the structure's order.", "The formation energy is relative to trigonal Te and O₂ molecules.", "The gap in r²SCAN is typically 20 to 30% too narrow, by our tests."], "caution": "Some of these results are doubtful; see the notes after them.", "values": {"formation_energy_eV_per_atom": -1.031, "energy_above_hull_meV_per_atom": 27, "cohesive_energy_eV_per_atom": 3.68, "band_gap_eV": 3.11, "gap_is_direct": false, "least_direct_gap_eV": 3.18, "density_g_per_cm3": 5.6, "volume_Å3_per_atom": 15.79, "magnetic_order": "none", "formation_energy_with_spin_orbit_eV_per_atom": -1.011, "band_gap_with_spin_orbit_eV": 3.06, "least_direct_gap_with_spin_orbit_eV": 3.13, "dimensions_of_bonding": 2, "is_polar": false, "nearest_neighbours_Å": {"Te–O": 1.89}, "neighbours": {"Te1": "3 O (1 at 1.89, 1 at 1.91 and 1 at 1.93 Å) [TeO₃ trigonal pyramid]", "Te2": "4 O at 1.90 to 2.20 Å", "Te3": "5 O at 1.90 to 2.13 Å", "O1 and O5": "2 Te at 1.90 to 2.10 Å (103 to 105° apart)", "O2 and O6": "2 Te at 1.90 to 2.13 Å (130 to 133° apart)", "O3 and O4": "2 Te (1 at 1.89 to 1.91 and 1 at 2.12 to 2.20 Å) (115 to 130° apart)"}, "lowest_mixture_of_other_formulas": [{"formula": "Te4O9", "space_group": "R-3", "share_of_atoms": 0.963, "formation_energy_eV_per_atom": -1.032, "structure_is_from": "the Materials Project"}, {"formula": "Te", "share_of_atoms": 0.037}], "energy_above_that_mixture_meV_per_atom": -37}, "measured": ["Measured on TeO2 (P41212): cohesive energy 3.57 eV per atom (heats of formation).", "Measured on TeO2 (P41212): cohesive energy 241.8 kcal/mol.", "Measured on TeO2 (tetragonal 422, P41212): density 5990 kg/m³.", "Measured on TeO2 (tetragonal, P41212): density 5.99 g/cm³ (298 K, X-ray density).", "Measured on TeO2 (tetragonal 422, P41212): density 5.99 g/cm³.", "Measured on TeO2 (P41212): formation enthalpy -77.69 kcal/mol (298 K).", "Measured on TeO2 (P41212): formation enthalpy -1.115 eV per atom.", "Measured on TeO2 (P41212): formation enthalpy -77.69 kcal/mol, or -1.123 eV/atom (298 K).", "Measured on TeO2 (amorphous): optical gap 3.79 eV (bulk glass).", "Measured on TeO2 (amorphous): optical gap 3.37 eV.", "Measured on TeO2 (α, P41212): optical gap 3.75 eV.", "Measured on TeO2 (alpha-TeO2 (paratellurite), P41212): smallest direct gap 3.79 eV (powder, diffuse reflectance spectroscopy).", "Measured on TeO2 (P41212): volume 14.70 Å³/atom (diffraction).", "Measured on TeO2 (P41212): volume 14.66 Å³/atom (diffraction)."], "structure": {"cell": {"a": 5.794, "b": 7.071, "c": 7.866, "alpha": 73.79, "beta": 93.96, "gamma": 69.18}, "sites": [["Te", "2i", 0.0424, 0.4615, 0.2504], ["Te", "2i", 0.2472, 0.8218, 0.9763], ["Te", "2i", 0.3876, 0.8699, 0.4121], ["O", "2i", -0.0259, 0.8538, 0.1124], ["O", "2i", 0.0949, 0.1718, 0.2648], ["O", "2i", 0.2548, 0.497, 0.0793], ["O", "2i", 0.282, 0.4056, 0.4534], ["O", "2i", 0.3924, 0.9833, 0.6323], ["O", "2i", 0.4647, 0.8177, 0.1709]], "relaxed_in": "r²SCAN", "before_relaxation": {"source": "a calculated one from the Open Quantum Materials Database", "space_group": "P-1", "cell": {"a": 5.278, "b": 6.787, "c": 7.801, "alpha": 72.41, "beta": 89.88, "gamma": 69.08}, "sites": [["Te", "2i", 0.0169, 0.4771, 0.2335], ["Te", "2i", 0.2983, 0.8836, 0.9224], ["Te", "2i", 0.3632, 0.8565, 0.4221], ["O", "2i", 0.0152, 0.8294, 0.1296], ["O", "2i", 0.0435, 0.1584, 0.3012], ["O", "2i", 0.2667, 0.4405, 0.0592], ["O", "2i", 0.2991, 0.4249, 0.4232], ["O", "2i", 0.3663, 0.9931, 0.6249], ["O", "2i", 0.4813, 0.8945, 0.1505]]}}, "notes_on_the_results": {"notes": ["DFT reaches this structure both by itself and after a learned potential has taken the relaxation's first steps. No distortion of lower symmetry was looked for, except any that an order of spins or orbitals brings, so the crystal may be unstable against one.", "The crystal's relaxation moved far from the starting structure.", "Through its 3 O, Te1 shares corners with 3 Te (Te–O–Te 115 to 133°). Through its 4 O, Te2 shares an edge with 1 Te, and corners with 2 Te (Te–O–Te 115 to 130°). Through its 5 O, Te3 shares an edge with 1 Te, and corners with 3 Te (Te–O–Te 130 to 133°).", "The strongest bonds, judged by their lengths, form layers, and the shortest contact between those is Te–O at 2.93 Å.", "The crystal lies 27 meV per atom above another structure of this formula, a measured one (COD 1520934) in space group P2_12_12_1, whose strongest bonds, judged by their lengths, form a three-dimensional network. That structure has a formation energy of −1.057 eV per atom and 15.8 Å³ per atom, and is listed with 12 atoms in its primitive cell. On its own mesh of k-points, that structure's gap is 3.5 eV in r²SCAN.", "Another structure of this formula, a measured one (COD 1530871) in space group P4_32_12, whose strongest bonds, judged by their lengths, form a three-dimensional network, lies 26 meV per atom below the crystal.", "No moments survive from a start with parallel spins.", "The band gap is indirect, from a point near k = (−0.38, 0.39, 0.32) to a point near k = (0.11, −0.31, 0.04). The least direct gap lies at the zone-boundary point k = (0.5, 0.5, 0.5). Here k is in the reciprocal axes of the conventional cell."]}, "run_times": {"relaxation_and_ground_state": ["The learned potential PET-MAD, first guess at the structure, which DFT may not use (18 atoms): 15 s on 4 vCPUs (Intel Xeon).", "Our DFT code, r²SCAN single point, 2 runs (18 atoms, 48 k-points, spin-polarised): 9 to 13 s each on 16 vCPUs (AMD EPYC).", "Our DFT code, r²SCAN single point (18 atoms, 36 k-points): 10 s on 4 vCPUs (AMD EPYC).", "Our DFT code, r²SCAN relaxation, 4 runs (18 atoms): from 10 s (36 k-points, 6 steps) to 25 s (36 k-points, 15 steps) on 16 vCPUs (AMD EPYC), summing to 71 s.", "Our DFT code, r²SCAN single point with band energies, 3 runs (18 atoms, 36 k-points): from 8 s (bands at 30 k-points) to 16 s (bands at 156 k-points) on 16 vCPUs (AMD EPYC), summing to 39 s.", "Our DFT code, r²SCAN+SOC single point with band energies (18 atoms, 36 k-points, bands at 14 k-points): 16 s on 16 vCPUs (AMD EPYC).", "Together these used 41 vCPU-minutes."]}}